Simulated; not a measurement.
{"formula": "Rb3ZnH5", "space_group": "I4/mcm", "property": "lattice thermal conductivity", "of": {"temperature_K": 300}, "method": {"name": "the phonons' Boltzmann equation with three-phonon, four-phonon and isotope scattering, and wave-like tunnelling between branches, on forces from r²SCAN", "program": "The DFT code, phono3py 4.13 and FourPhonon 1.3, with our own scripts for the force constants", "known_error": "In our tests near 300 K, some in PBEsol, crystals that were too anharmonic for this method or had imaginary modes came out at 0.3 to 4 times the measured value."}, "notes": ["The crystal is taken as perfectly ordered, and any mixing of its elements on one kind of site, as in a solid solution, would usually lower the conductivity, and greatly if their masses differ widely.", "An element's sites are numbered in the order in which the structure lists them.", "Wavevectors q are in the reciprocal axes of the conventional cell.", "The remaining notes are on the crystal's structure and ground state.", "The gap in r²SCAN is typically 20 to 30% too narrow, by our tests."], "caution": "Some of these results are doubtful; see the notes after them.", "values": {"conductivity_W_per_m_K": null}, "structure": {"cell": {"a": 7.833, "c": 11.616}, "sites": [["Rb", "4a", 0, 0, 0.25], ["Rb", "8h", 0.1787, 0.6787, 0], ["Zn", "4b", 0, 0.5, 0.25], ["H", "4c", 0, 0, 0], ["H", "16l", 0.1201, 0.6201, 0.334]], "relaxed_in": "r²SCAN", "starting_structure": "a calculated one from the Materials Project"}, "ground_state": {"method": "r²SCAN", "program": "dft", "energy_above_hull_meV_per_atom": 0, "magnetic_order": "none"}, "notes_on_the_results": {"notes": ["The conductivity isn't settled, since at 300 K the calculated widths of its phonons are on average 16.7% of their frequencies, counting none as over 100%, and we trust this perturbation theory only up to 8%. Without four-phonon scattering, whose calculated rates are unsure once they are so high, the mean width would be 8.1%. The fitted force constants give no imaginary phonon.", "The solution itself came to 0.68 W/(m K), as a mean over directions. That and the figures below may be far off, and count as no values. In our tests, crystals that were too anharmonic mostly came out at 0.4 to 0.9 times their measured conductivities, but CuI at 4 times. The force constants were fitted to the forces in 66 randomly displaced supercells, with Born charges found by perturbation theory with r²SCAN.", "By direction, the solution came to 0.63 W/(m K) in the plane of a and b, and 0.79 along c.", "The heat capacity is 1.41 MJ/(m³ K). In displacements as large as classical thermal motion's, the cubic forces are 28% of the harmonic ones. The strongest bonds set that figure, which says little of a loosely held atom. Over all the modes, most of which carry little heat, the phonons' widths are on average 16.7% of their frequencies, and would be 8.1% without four-phonon scattering. Four-phonon collisions make 24% of the scattering of those that carry the heat.", "Half of the heat is carried by phonons below 34 cm⁻¹, and nine tenths below 85, in a spectrum that reaches 1550 and whose widest gap runs from 759 to 1446. Half is carried by free paths of over 6.1 nm, in modes that hold 1.4% of the heat capacity. Half is carried by phonons that are faster than 1.7 km/s, and half by those that live longer than 3.9 ps. These medians follow whichever modes still carry the heat, so more scattering can raise them.", "By frequency, in steps of 20 cm⁻¹ from zero, the shares of the heat are 28, 30, 13, 16, 6 and 2%, with 4% above 120. By branch, counted from the lowest at each wavevector, the first 6 carry 21, 19, 14, 2, 10 and 1%, and the other 48 together 32%.", "These are the 8 modes with the largest shares of the heat on this mesh of 490 wavevectors, each with its number of equivalent wavevectors, its frequency, speed and lifetime, and their joint share: branch 1 at q = (1/7, 0, 0), ×4, 12 cm⁻¹, 1.9 km/s, 30 ps, 5.1%; branch 3 at q = (0, 0, 1/5), ×2, 19 cm⁻¹, 3.3 km/s, 20 ps, 4.5%; branch 3 at q = (1/7, 0, 0), ×4, 17 cm⁻¹, 2.8 km/s, 9.7 ps, 3.4%; branch 2 at q = (1/7, 0, 1/5), ×8, 17 cm⁻¹, 1.9 km/s, 11 ps, 3.1%; branch 3 at q = (1/7, 1/7, 0), ×4, 26 cm⁻¹, 2.9 km/s, 7.9 ps, 2.6%; branch 1 at q = (1/7, 0, 1/5), ×8, 14 cm⁻¹, 1.7 km/s, 12 ps, 2.5%; branch 2 at q = (1/7, 0, 0), ×4, 12 cm⁻¹, 1.9 km/s, 14 ps, 2.4%; branch 3 at q = (1/7, 0, 1/5), ×8, 26 cm⁻¹, 2.9 km/s, 3.0 ps, 1.9%. The modes nearest Γ also stand for the longer waves that the mesh misses, so their shares, and those of the lowest frequencies, depend on the mesh. The four-phonon rates are sampled at random, so the lifetime and share of a mode that is scattered mostly that way can be far off.", "It would be 24% higher without four-phonon scattering, the same with one isotope of each element, and the same by relaxation times. Tunnelling between modes gives 42% of it, or 0.29 W/(m K), which is left out of the shares of the heat above. Our own correction for the longest sound waves, which phono3py's mesh samples poorly, gives 8% of the conductivity. In grains of 100 nm, whose walls scatter every phonon, it is 0.63 W/(m K), or 93% as much. That includes 0.29 W/(m K) of tunnelling, which was calculated again with the walls' scattering added to the modes' widths. Of the heat in those grains, tunnelling aside, half is carried below 38 cm⁻¹ and nine tenths below 88, and the lowest three branches carry 50%. With tunnelling, the conductivity within such a grain is 0.59 W/(m K) along a, 0.59 along b and 0.73 along c. Tunnelling isn't calculated again for the mean values without four-phonon scattering and with one isotope of each element, but is held at 0.29 W/(m K).", "By the fitted force constants, the lowest optical mode at Γ is 28 cm⁻¹, with 91% of its kinetic energy on Rb (46% on Rb2 and 45% on Rb1); and the lowest mode of the waves that double the cell, at q = (1/2, 0, 1/2), is 34 cm⁻¹, with 88% of its kinetic energy on Rb (46% on Rb1 and 42% on Rb2) and 11% on Zn. Under 40 cm⁻¹ the fit can be off by tens of cm⁻¹, and can hide a weak instability. A mode can be low because its atoms are heavy, so these shares needn't show which atom is held most loosely.", "At 300 K its phonons are strongly damped. Heat then also shifts their frequencies, which is left out, and can change the value by a third or more. The widths and the four-phonon share may be too high, and the conductivity too low, since the crystal has stiff bonds, with phonons up to 1550 cm⁻¹, and where such bonds swing, as in a molecular ion, this method can overstate four-phonon scattering. Hydrogen's zero-point motion is large, and its effect on the force constants is left out. In our test, r²SCAN gave LiH 1.5 times its measured conductivity, and NaH 3 times a pressed pellet's.", "A separate calculation of its harmonic spectrum, by frozen waves, found no imaginary mode at its own wavevectors."]}, "run_times": {"this_property": ["Drawing of randomly displaced supercells: 1 s on 4 vCPUs (AMD EPYC).", "r²SCAN single point, 62 runs: from 8 s (72 atoms, 4 k-points) to 25 s (90 atoms, 12 k-points) on 16 vCPUs (AMD EPYC), summing to 14 min.", "r²SCAN single point, 8 runs (54 atoms, 4 k-points): 15 to 19 s each on 4 vCPUs (AMD EPYC), summing to 2.3 min.", "r²SCAN DFPT permittivity and Born charges with their ground state (18 atoms, 3×3×3 k-mesh, further k-points of its own for the field's response): 10 s on 16 vCPUs (AMD EPYC).", "phono3py and FourPhonon, phonon Boltzmann transport with three-phonon scattering and randomly sampled four-phonon processes, after a fit of force constants to given forces (18 atoms, 490 three-phonon q-points): 4.2 min on 16 vCPUs (AMD EPYC).", "Together these used 5.1 vCPU-hours."]}}